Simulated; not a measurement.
{"formula": "HfTi3N4", "space_group": "Cmmm", "property": "band gap", "method": {"name": "HSE06, without phonons or spin–orbit coupling", "program": "dft", "known_error": "In our tests HSE06 closed several narrow gaps, of up to 0.3 eV, and an optical one of 0.75 eV. A zero can also be false where the real crystal has a lower symmetry."}, "notes": ["The calculation keeps the crystal's symmetry, so it could miss a gap that needs orbitals or charges to order, or atoms to pair."], "values": {"band_gap_eV": 0.0}, "structure": {"cell": {"a": 6.098, "b": 8.631, "c": 3.06}, "sites": [["Hf", "2a", 0, 0, 0], ["Ti", "2b", 0.5, 0, 0], ["Ti", "4f", 0.25, 0.25, 0.5], ["N", "4h", 0.2571, 0, 0.5], ["N", "4i", 0, 0.2537, 0]], "relaxed_in": "r²SCAN", "starting_structure": "a calculated one from the Alexandria database"}, "ground_state": {"method": "r²SCAN", "program": "dft", "energy_above_hull_meV_per_atom": 31, "band_gap_eV": 0.0, "band_gap_with_spin_orbit_eV": 0.0, "magnetic_order": "none"}, "run_times": {"this_property": ["HSE06 single point with band energies (8 atoms, 225 k-points, bands at 11 k-points): 4.5 min on 16 vCPUs (Intel Xeon).", "HSE06 single point (8 atoms, 225 k-points): 46 s on 16 vCPUs (Intel Xeon).", "Together these used 83 vCPU-minutes."]}}